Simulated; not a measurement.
{"formula": "MgSb2O4", "space_group": "P4_2/mbc", "property": "point defect", "of": {"defect": "interstitial Mg"}, "method": {"name": "HSE06 supercell at one k-point, with the atoms held where r²SCAN left them after a search in PBEsol, and corrected for its size", "program": "VASP 6.6.1, with our DFT code for the band gap and the permittivities, and pydefect 0.10.1 for the correction", "known_error": "This sort of defect wasn't checked systematically, but donors' levels deeper than 0.1 eV were 0.3 eV from measured ones on average, and anion vacancies' 0.5 eV."}, "notes": ["Charges from +2 to −2 were calculated, in a supercell of 56 atoms whose images lie 10.4 Å apart. There, at one mean-value k-point, away from Γ, VASP relaxed eleven defect structures with PBEsol, and then, with r²SCAN, the best at each charge that the defect held. A relaxation stops, often at its first step in the second functional, once it is predicted to gain under 4 meV more in the first or 8 meV in the second, and that gain is counted. One that runs out of steps may have up to 50 meV left. The size correction (after Kumagai and Oba) uses a static permittivity of 8.3 to 10.5 by axis.", "Only its likeliest places were calculated, so a lower one may have been missed. Only the nearest neighbours are listed, so longer bonds may be left out.", "The remaining notes are on the crystal's structure and ground state.", "The gap in r²SCAN is typically 20 to 30% too narrow, by our tests."], "caution": "Some of these results are doubtful; see the notes after them.", "values": {"host_band_gap_eV": 3.42, "stable_charges": [2, 1], "further_charges_may_be_stable": true, "transition_levels": [{"charges": "+2/+1", "above_valence_band_eV": 2.09, "below_conduction_band_eV": 1.33}]}, "structure": {"cell": {"a": 8.506, "c": 5.957}, "sites": [["Mg", "4d", 0, 0.5, 0.25], ["Sb", "8h", 0.1651, 0.1751, 0], ["O", "8g", 0.1773, 0.6773, 0.25], ["O", "8h", 0.1341, 0.4002, 0]], "relaxed_in": "r²SCAN", "starting_structure": "a calculated one from the Materials Project"}, "ground_state": {"method": "r²SCAN", "program": "our DFT code", "energy_above_hull_meV_per_atom": 0, "magnetic_order": "none"}, "notes_on_the_results": {"notes": ["VASP then ran HSE06 on four of the defect's structures and on the perfect cell, with the atoms held. Those are the states that were stable in r²SCAN or might become so, and the hybrid hasn't tested any other charge. The valence-band top is the perfect cell's highest level, moved by r²SCAN's step from its k-point to the true top, and the gap of 3.4 eV is HSE06's by our DFT code. These values leave out spin–orbit coupling, which narrows the ground state's gap by 0.02 eV.", "The study in r²SCAN has these doubts. A charge more negative than 0 would be unusual for this defect, and isn't counted. Whether a charge more negative than +1 is stable isn't known, since that turns on an energy that this method can't give. The hybrid ran only on its structures, so a level beside a charge of −1 isn't settled here either.", "At a charge of 0 it was run only without spin, between two states that have spin. So a lower state there may have been missed, and the level that skips it isn't settled.", "As the Fermi level rises through the gap, the defect's charge seems to go from +2 to +1, then −1. (+2/+1) lies 2.09 eV above the valence-band top and 1.33 eV below the conduction-band bottom. (+1/−1) isn't settled, and came out 2.36 eV above the valence-band top and 1.06 eV below the conduction-band bottom. It takes more than one electron at once, but there the charge 0 lies 0.05 eV higher, so near that a negative U isn't shown.", "Counting from the valence-band top, the study from r²SCAN's energies, in the same gap, has (+2/+1) at 1.95 eV; (+1/−1) at 2.33 eV. Not all of that study's levels are settled.", "At a charge of +2, it has 3 O at 2.01 to 2.05 Å. At a charge of +1, with one unpaired electron and 56% of the atoms' spin on one Sb, it has 3 O at 1.97 Å. At a charge of −1, with one unpaired electron and 66% of the atoms' spin on one Sb, it has 3 O at 1.87 to 1.91 Å, and one Sb atom has moved 1.3 Å away from it.", "At a charge of −1 the defect has more electrons than its kind usually holds. The extra electrons may be trapped on the host's atoms beside it, and no run shows whether they would be lower if trapped far away.", "HSE06 often makes so wide a gap too narrow, by a few tenths of an eV or, in the widest, by over 2 eV, so levels may lie further from one edge or both than is given, and one just inside the true gap may be missed."]}, "run_times": {"this_property": ["Our DFT code, r²SCAN single point (28 atoms, 24 k-points): 15 s on 4 vCPUs (Intel Xeon Platinum 8175M).", "Our DFT code, HSE06 single point (28 atoms, 36 k-points): 1.9 min on 16 vCPUs (AMD EPYC).", "Our DFT code, r²SCAN single point with band energies (28 atoms, 54 k-points, bands at 4 k-points): 14 s on 4 vCPUs (Intel Xeon 6975P-C).", "Our DFT code, r²SCAN DFPT Γ-point phonons, permittivity and Born charges with their ground state (28 atoms, 54 k-points, further k-points of its own for the field's response): 5.7 min on 4 vCPUs (AMD EPYC 9R45).", "pydefect, finite-size charge corrections, 16 runs: 2 to 3 s each on 4 vCPUs, summing to 37 s.", "Its runs, timed or not, include those on the perfect crystal, and the semilocal search for the defect's structures."]}}